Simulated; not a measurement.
{"material": "amorphous Ti₀.₇Nb₀.₃O₁.₅₆N₀.₃₉ on GaN", "family": "amorphous insulators on GaN and silicon carbide", "design": {"channel": "GaN", "host": "Ti", "guest": "Nb", "share": 0.3, "nitrogen": 0.2}, "what": "one cell of amorphous Ti₀.₇Nb₀.₃O₁.₅₆N₀.₃₉", "formula": "Nb11Ti26N15O57", "method": "Quenched from the melt with the learned potential PET-MAD, which also gave the vibrations, and relaxed with its cell in r²SCAN (our DFT code). The gap with vibrations is from one snapshot, so its difference from the gap at rest is noisy. A gap is at Γ. It passes over one filled level for every 20 anions, and up to as many empty ones that are spread over fewer than ten atoms. The optical permittivity is from r²SCAN in VASP.", "check_against_measurements": {"summary": "Barriers for holes were compared with 18 photoemission values from three groups, mostly of simple oxides on GaN. A change of insulator within one group's values was 0.63 eV off, against 1.03 eV for predicting no change, but among the metal oxides alone it was hardly better than predicting no change. Barriers for electrons failed the same check (1.6 eV off, no better than no change), and oxynitrides, the interface's own dipole and the other properties are unchecked.", "properties": {"barrier for holes": {"bar": "missed, with an error in a change of 0.63 eV, where 0.5 was allowed and predicting no change gives 1.03", "least_change_taken_as_resolved": "0.65 eV"}}, "failed": {"barrier for electrons": "an error in a change of 1.63 eV, against a bar of 0.50 and 1.60 for predicting no change"}}, "known_limit": "Against 12 measured cases on GaN and SiC, ten of this method's conduction edges were within about 0.8 eV, as often high as low. MgO's was about 3 eV too low, and that of an oxide of Al and Ti 1.5 eV too high. So a change in the barrier for electrons between insulators was no better than predicting none.", "caveats": ["By our own rule, a cell is partly crystallised if its cations' strongest Bragg peak is over half a perfect crystal's. Glassy ones have 0.15 to 0.4 of it, and some lie between.", "The hybrid's gaps of these glasses can miss those of real films by about 2 eV either way. Silica's is 9.9 eV against a measured 8.9 (Afanas'ev and Stesmans, 2000), and MgO's barriers on GaN are 2.3 eV for holes and 0.1 for electrons, against a measured 1.2 and 2.8 (Supardan and colleagues, 2019)."], "quench_ps": 13.8, "partly_crystallised": false, "density_g_cm3": 3.917, "optical_permittivity_zz": 5.735, "gap_ev": {"r2scan": 2.861, "hse06": 3.799, "dielectric_dependent_pbe0": 3.931, "dielectric_dependent_pbe0_with_vibrations": 3.618}, "cations": {"Nb": {"anions_around": 5.909, "median_bond_angstrom": 2.006}, "Ti": {"anions_around": 5.192, "median_bond_angstrom": 1.931}}, "largest_force_left_ev_angstrom": 0.062, "structure_from_learned_potential": {"lattice_angstrom": [[11.335, 0.0, 0.0], [0.0, 11.335, 0.0], [0.0, 0.0, 11.335]], "sites_fractional": [["Ti", 0.8681, 0.907, 0.5419], ["Nb", 0.3511, 0.2861, 0.9589], ["Ti", 0.1162, 0.2913, 0.7181], ["O", 0.3074, 0.2304, 0.1288], ["Nb", 0.7388, 0.5648, 0.8801], ["O", 0.3319, 0.5085, 0.7311], ["Nb", 0.4966, 0.5862, 0.5609], ["O", 0.7489, 0.8977, 0.6519], ["O", 0.5423, 0.5924, 0.1855], ["N", 0.4144, 0.2704, 0.567], ["O", 0.14, 0.071, 0.0188], ["Ti", 0.5872, 0.8847, 0.4358], ["O", 0.2672, 0.2817, 0.7838], ["N", 0.537, 0.8185, 0.2981], ["O", 0.8074, 0.8414, 0.159], ["O", 0.4762, 0.3248, 0.851], ["O", 0.2959, 0.071, 0.4863], ["O", 0.1435, 0.8103, 0.0994], ["Nb", 0.6567, 0.0394, 0.7793], ["Ti", 0.4259, 0.9392, 0.693], ["Nb", 0.8722, 0.7497, 0.3021], ["Ti", 0.0691, 0.7532, 0.5306], ["N", 0.7619, 0.6294, 0.27], ["O", 0.212, 0.0039, 0.2422], ["O", 0.9877, 0.5271, 0.0137], ["N", 0.164, 0.6562, 0.9344], ["O", 0.6994, 0.2408, 0.5294], ["Nb", 0.8342, 0.005, 0.2349], ["Ti", 0.0345, 0.722, 0.0168], ["O", 0.2529, 0.2795, 0.3514], ["N", 0.2477, 0.9377, 0.704], ["O", 0.8466, 0.6904, 0.9927], ["N", 0.6696, 0.0101, 0.1519], ["O", 0.7637, 0.1385, 0.3184], ["Ti", 0.2672, 0.2328, 0.5028], ["O", 0.1131, 0.595, 0.4815], ["Ti", 0.2957, 0.7521, 0.0008], ["O", 0.5471, 0.8989, 0.7999], ["Ti", 0.6831, 0.74, 0.6762], ["N", 0.5318, 0.0795, 0.6697], ["Ti", 0.6034, 0.6515, 0.3147], ["Ti", 0.5503, 0.1755, 0.5326], ["O", 0.9406, 0.29, 0.6479], ["O", 0.7691, 0.6168, 0.6957], ["O", 0.6248, 0.7261, 0.5071], ["N", 0.9005, 0.0785, 0.1085], ["Ti", 0.863, 0.2731, 0.7981], ["Ti", 0.3684, 0.333, 0.2454], ["O", 0.4176, 0.6486, 0.0096], ["O", 0.5375, 0.4543, 0.6435], ["O", 0.4631, 0.8822, 0.555], ["O", 0.6139, 0.1286, 0.9084], ["Ti", 0.5172, 0.9066, 0.1543], ["O", 0.9796, 0.9115, 0.282], ["O", 0.6939, 0.7468, 0.8514], ["O", 0.1115, 0.4785, 0.2889], ["O", 0.459, 0.0632, 0.1915], ["O", 0.3581, 0.1222, 0.947], ["O", 0.1861, 0.3767, 0.5762], ["N", 0.9164, 0.756, 0.4715], ["O", 0.3558, 0.7942, 0.8569], ["O", 0.7661, 0.9668, 0.9207], ["Ti", 0.0127, 0.1677, 0.0176], ["O", 0.1399, 0.6903, 0.683], ["O", 0.7604, 0.8974, 0.3949], ["Ti", 0.7465, 0.831, 0.0016], ["Ti", 0.847, 0.5558, 0.1259], ["Ti", 0.539, 0.5165, 0.046], ["N", 0.5738, 0.5638, 0.8833], ["O", 0.5648, 0.0559, 0.4184], ["O", 0.7947, 0.4142, 0.8174], ["O", 0.7818, 0.145, 0.7324], ["O", 0.8789, 0.4206, 0.2142], ["O", 0.5037, 0.2729, 0.3134], ["Nb", 0.17, 0.9947, 0.5674], ["Ti", 0.1166, 0.4999, 0.9214], ["Ti", 0.8608, 0.2153, 0.5239], ["Ti", 0.5133, 0.7274, 0.8785], ["O", 0.0953, 0.4602, 0.7615], ["N", 0.3341, 0.5861, 0.5086], ["O", 0.1341, 0.1641, 0.6052], ["O", 0.66, 0.2364, 0.12], ["N", 0.7161, 0.5039, 0.0446], ["N", 0.0225, 0.8871, 0.6424], ["O", 0.2231, 0.396, 0.9788], ["O", 0.0185, 0.835, 0.8948], ["O", 0.9565, 0.2802, 0.4069], ["Ti", 0.4115, 0.3643, 0.711], ["Nb", 0.6068, 0.1512, 0.2508], ["Nb", 0.0137, 0.3546, 0.2699], ["Ti", 0.236, 0.5794, 0.353], ["N", 0.3646, 0.8967, 0.0763], ["O", 0.031, 0.2429, 0.8524], ["O", 0.4519, 0.3822, 0.0751], ["O", 0.9052, 0.0621, 0.5129], ["N", 0.1516, 0.8685, 0.4465], ["O", 0.2314, 0.7182, 0.2871], ["Ti", 0.1167, 0.8314, 0.7675], ["Nb", 0.2072, 0.5398, 0.6223], ["O", 0.9766, 0.6794, 0.1942], ["O", 0.5226, 0.694, 0.7024], ["Nb", 0.2947, 0.0491, 0.0969], ["O", 0.0557, 0.2664, 0.1347], ["Ti", 0.732, 0.1222, 0.0247], ["Ti", 0.1428, 0.8671, 0.2707], ["O", 0.5579, 0.5346, 0.4168], ["O", 0.8472, 0.2187, 0.9545], ["O", 0.5863, 0.8104, 0.0284], ["O", 0.3418, 0.4869, 0.2725]]}, "structure_after_r2scan": {"lattice_angstrom": [[11.093, -0.038, 0.039], [-0.038, 11.54, -0.143], [0.039, -0.143, 11.224]], "sites_fractional": [["Ti", 0.8678, 0.9097, 0.5394], ["Nb", 0.3558, 0.2845, 0.9543], ["Ti", 0.1175, 0.3, 0.7157], ["O", 0.3103, 0.2275, 0.1248], ["Nb", 0.7432, 0.5668, 0.8776], ["O", 0.348, 0.5171, 0.71], ["Nb", 0.4912, 0.5802, 0.5674], ["O", 0.7467, 0.8965, 0.651], ["O", 0.5349, 0.5988, 0.1831], ["N", 0.4112, 0.2641, 0.5666], ["O", 0.139, 0.0725, 0.0087], ["Ti", 0.5823, 0.8833, 0.4405], ["O", 0.271, 0.2907, 0.784], ["N", 0.5326, 0.8203, 0.2997], ["O", 0.811, 0.8408, 0.1542], ["O", 0.4837, 0.3312, 0.8483], ["O", 0.2809, 0.0758, 0.4705], ["O", 0.1383, 0.8135, 0.0992], ["Nb", 0.6605, 0.0349, 0.7865], ["Ti", 0.4225, 0.9411, 0.6987], ["Nb", 0.8692, 0.7491, 0.3001], ["Ti", 0.0706, 0.7565, 0.5308], ["N", 0.757, 0.6304, 0.2738], ["O", 0.2071, 0.0105, 0.2359], ["O", 0.9745, 0.5077, 0.0153], ["N", 0.1621, 0.6397, 0.9535], ["O", 0.7005, 0.2346, 0.5351], ["Nb", 0.8374, 0.0038, 0.2378], ["Ti", 0.0312, 0.7178, 0.0194], ["O", 0.2374, 0.2886, 0.3434], ["N", 0.2442, 0.9526, 0.7021], ["O", 0.8473, 0.6847, 0.9843], ["N", 0.6708, 0.0103, 0.1587], ["O", 0.7692, 0.1353, 0.329], ["Ti", 0.2618, 0.2334, 0.494], ["O", 0.1096, 0.5986, 0.4821], ["Ti", 0.2904, 0.7518, 0.0017], ["O", 0.5418, 0.8996, 0.8074], ["Ti", 0.69, 0.7351, 0.6696], ["N", 0.531, 0.0753, 0.6776], ["Ti", 0.5944, 0.6514, 0.3189], ["Ti", 0.5488, 0.1683, 0.5423], ["O", 0.9392, 0.2886, 0.6489], ["O", 0.771, 0.61, 0.6918], ["O", 0.6218, 0.7255, 0.5038], ["N", 0.9047, 0.0819, 0.1152], ["Ti", 0.8608, 0.2733, 0.8006], ["Ti", 0.3672, 0.3343, 0.2411], ["O", 0.4165, 0.6558, 0.0073], ["O", 0.5492, 0.4472, 0.6348], ["O", 0.4554, 0.8803, 0.5573], ["O", 0.6153, 0.1263, 0.9165], ["Ti", 0.515, 0.9069, 0.156], ["O", 0.9816, 0.9071, 0.2826], ["O", 0.6968, 0.7483, 0.8442], ["O", 0.1078, 0.4859, 0.2862], ["O", 0.4576, 0.0616, 0.1914], ["O", 0.3617, 0.1224, 0.9392], ["O", 0.1847, 0.3802, 0.5724], ["N", 0.9142, 0.7582, 0.4716], ["O", 0.3432, 0.7916, 0.8535], ["O", 0.7688, 0.9645, 0.9211], ["Ti", 0.013, 0.1716, 0.0174], ["O", 0.1473, 0.6979, 0.6844], ["O", 0.761, 0.8984, 0.3956], ["Ti", 0.752, 0.8274, 0.9956], ["Ti", 0.8468, 0.5408, 0.1336], ["Ti", 0.5398, 0.5177, 0.0445], ["N", 0.5749, 0.5707, 0.8818], ["O", 0.5622, 0.0533, 0.4219], ["O", 0.7941, 0.4127, 0.8198], ["O", 0.7835, 0.1391, 0.7335], ["O", 0.8775, 0.4142, 0.226], ["O", 0.4956, 0.2671, 0.3151], ["Nb", 0.1597, 0.0017, 0.5665], ["Ti", 0.1129, 0.4874, 0.9304], ["Ti", 0.8641, 0.2091, 0.5212], ["Ti", 0.5118, 0.7312, 0.8774], ["O", 0.1028, 0.4682, 0.7626], ["N", 0.3301, 0.5899, 0.5014], ["O", 0.1367, 0.171, 0.6085], ["O", 0.6664, 0.2332, 0.1334], ["N", 0.7143, 0.5005, 0.0426], ["N", 0.0208, 0.8879, 0.6447], ["O", 0.2269, 0.3927, 0.9867], ["O", 0.0246, 0.8265, 0.8952], ["O", 0.9653, 0.2779, 0.4114], ["Ti", 0.4184, 0.368, 0.7063], ["Nb", 0.6062, 0.1471, 0.2607], ["Nb", 0.0221, 0.3536, 0.2752], ["Ti", 0.2385, 0.5846, 0.3464], ["N", 0.3638, 0.8987, 0.0736], ["O", 0.0324, 0.2611, 0.8554], ["O", 0.4554, 0.381, 0.0752], ["O", 0.9237, 0.0596, 0.5128], ["N", 0.1526, 0.8704, 0.4466], ["O", 0.236, 0.721, 0.2808], ["Ti", 0.1214, 0.8387, 0.7658], ["Nb", 0.2015, 0.5433, 0.6176], ["O", 0.9726, 0.6721, 0.1903], ["O", 0.5251, 0.6945, 0.7018], ["Nb", 0.295, 0.0512, 0.0904], ["O", 0.0605, 0.2717, 0.133], ["Ti", 0.7333, 0.1212, 0.0338], ["Ti", 0.1486, 0.8715, 0.269], ["O", 0.5511, 0.5338, 0.4162], ["O", 0.8495, 0.2129, 0.9554], ["O", 0.5899, 0.8112, 0.0283], ["O", 0.3423, 0.4872, 0.2675]]}, "run_times": ["r²SCAN and HSE06 on the channel's crystal in our DFT code (4 atoms): 11 s on 16 vCPUs (Intel Xeon).", "melt, quench and vibrations of the glass with PET-MAD, 6 runs (109 atoms): 2,332 to 2,613 s each on 4 vCPUs (AMD EPYC).", "r²SCAN relaxation of the glass in our DFT code, 6 runs (109 atoms): 186 to 731 s each on 16 vCPUs (AMD EPYC, Intel Xeon).", "levels of the glass in our DFT code, once with HSE06 and twice with dielectric-dependent PBE0, 6 runs (109 atoms): 435 to 658 s each on 16 vCPUs (Intel Xeon).", "melt and quench of the insulator on the channel with PET-MAD, 10 runs (286 atoms): 554 to 1,786 s each on 16 vCPUs (AMD EPYC, Intel Xeon).", "r²SCAN relaxation of the stack in our DFT code, 10 runs (376 atoms): 370 to 1,316 s each on 16 vCPUs (AMD EPYC, Intel Xeon)."]}